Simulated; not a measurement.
{"formula": "Ca3Ge2P4", "space_group": "P2_1/c", "property": "effective masses", "method": {"name": "r²SCAN without spin–orbit coupling or phonons, as the bare bands' conductivity masses, averaged over each edge's carriers at 300 K", "program": "The DFT code and BoltzTraP2 26.3.1", "known_error": "In our tests against HSE06 with spin–orbit coupling, r²SCAN's mean masses were 8% off for the electrons of 12 semiconductors and 13% off for the holes of nine, which were mostly too light."}, "notes": ["A carrier's mass is the harmonic mean over directions.", "The distance to the next band is the least at one k-point, among the states within 0.1 eV of the edge.", "Coordinates of k are in the reciprocal axes of the conventional cell."], "values": {"electron_mass_mₑ": 0.61, "electron_masses_by_direction_mₑ": {"at 8° from the normal to the bc plane": 0.36, "at 8° from c": 0.63, "along b": 1.7}, "electron_density_of_states_mass_mₑ": 1.2, "effective_density_of_conduction_states_at_300_K_per_cm3": 3.5e+19, "conduction_bottom_at": "zone-boundary point k = (0.5, 0, −0.5)", "distance_to_the_next_conduction_band_eV": 0.0, "hole_mass_mₑ": 0.68, "hole_masses_by_direction_mₑ": {"along b": 0.55, "at 14° from [101]": 0.58, "at 14° from [10−1]": 1.1}, "hole_density_of_states_mass_mₑ": 0.73, "effective_density_of_valence_states_at_300_K_per_cm3": 1.6e+19, "valence_top_at": "Γ", "distance_to_the_next_valence_band_eV": 0.19}, "structure": {"cell": {"a": 7.127, "b": 17.474, "c": 7.056, "beta": 111.73}, "sites": [["Ca", "4e", 0.2157, 0.1831, 0.0117], ["Ca", "4e", 0.2571, 0.0607, 0.5115], ["Ca", "4e", 0.2622, 0.5596, 0.5043], ["Ge", "4e", 0.2092, 0.6259, 0.0303], ["Ge", "4e", 0.3187, 0.742, 0.9158], ["P", "4e", 0.0049, 0.5592, 0.7502], ["P", "4e", 0.0367, 0.6852, 0.224], ["P", "4e", 0.4905, 0.1974, 0.7731], ["P", "4e", 0.4998, 0.5661, 0.2448]], "relaxed_in": "r²SCAN", "starting_structure": "a measured one from the Crystallography Open Database"}, "ground_state": {"method": "r²SCAN", "program": "dft", "energy_above_hull_meV_per_atom": 0, "magnetic_order": "none"}, "notes_on_the_results": {"notes": ["Two bands meet at the conduction bottom.", "The remaining notes are on the crystal's structure and ground state.", "At its size, the gap in r²SCAN is typically 20 to 40% too narrow, by our tests, and can be under half the real one."]}, "run_times": {"this_property": ["r²SCAN single point with band energies, 6 runs (36 atoms, 12 k-points): from 25 s (bands at 30 k-points) to 1.9 min (bands at 320 k-points) on 16 vCPUs, summing to 8.4 min.", "r²SCAN single point with band energies (36 atoms, 12 k-points, bands at 1 k-point): 26 s on 4 vCPUs (AMD EPYC).", "BoltzTraP2, band interpolation and Boltzmann transport (36 atoms, 8 bands, 673 irreducible k-points): 22 s on 4 vCPUs (AMD EPYC).", "Together these used 2.3 vCPU-hours."]}}